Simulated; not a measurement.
{"formula": "C12H15ClN4O7", "space_group": "P-1", "property": "orbital make-up of the electronic states", "method": {"name": "r²SCAN+rVV10, with Löwdin's projections of the states", "program": "our DFT code", "known_error": "In our tests on 61 crystals, our DFT code and VASP agreed within 0.05 eV on a centre and 1 point on a share nine times in ten, but another choice of orbitals often changes a share by 10 to 60% of itself, and typically moves a centre by 0.1 eV, or by 0.3 for an early metal's d and 0.7 for a metal's p."}, "notes": ["Our DFT code projects the states on free atoms' orbitals, made orthogonal by Löwdin's method, and our own script averages over energy, so counts and shares are approximate.", "A shell's centre is the mean energy of the middle 80% of its filled states, over all its element's atoms, and its marks are the means around their 10% and 90% points. Its count includes its share of the bonds, so a formally empty shell has one too.", "What a shell has below the lowest energy that is counted, as in the 2s bands of N, O and F, is left out, so its count can be short.", "Energies are from the valence-band top, and states are counted down to −12 eV. A shell may have gaps between its marks, so its centre is a mean and needn't be a level. Weight in a distant band can pull a mark far out, and the centre too.", "The shares of the highest filled and the lowest empty state are means over any states that are degenerate with them. Those within 0.3 eV can differ, since a flatter band nearby can outweigh that state.", "The rest of the states lies in shells that aren't named, such as most elements' outer s, or in no orbital, as between the atoms."], "caution": "The crystal's structure or ground state is in some doubt; see the notes after the results.", "values": {"filled_shells": {"C 2p": {"electrons_per_atom": 2.4, "centre_eV": -5.69, "lower_mark_eV": -9.9, "upper_mark_eV": -1.7}, "H 1s": {"electrons_per_atom": 0.5, "centre_eV": -6.63, "lower_mark_eV": -9.6, "upper_mark_eV": -3.5}, "O 2p": {"electrons_per_atom": 4.8, "centre_eV": -3.57, "lower_mark_eV": -7.4, "upper_mark_eV": -1.0}, "N 2p": {"electrons_per_atom": 3.8, "centre_eV": -5.17, "lower_mark_eV": -9.5, "upper_mark_eV": -1.0}, "Cl 3p": {"electrons_per_atom": 5.0, "centre_eV": -3.2, "lower_mark_eV": -6.5, "upper_mark_eV": -1.2}}, "shares_within_0.3_eV_of_the_valence_band_top_percent": {"C 2p": 43, "O 2p": 20, "Cl 3p": 18, "N 2p": 17, "the rest": 2}, "shares_within_0.3_eV_of_the_conduction_band_bottom_percent": {"C 2p": 57, "O 2p": 27, "N 2p": 13, "the rest": 2}, "shares_of_the_highest_filled_state_percent": {"C 2p": 42, "N 2p": 20, "O 2p": 19, "Cl 3p": 17, "the rest": 2}, "shares_of_the_lowest_empty_state_percent": {"C 2p": 58, "O 2p": 25, "N 2p": 14, "the rest": 3}}, "structure": {"cell": {"a": 7.246, "b": 9.619, "c": 10.401, "alpha": 92.64, "beta": 92.53, "gamma": 94.96}, "sites": [["C", "2i", 0.0006, 0.3213, 0.2933], ["C", "2i", 0.0604, 0.4545, 0.3431], ["C", "2i", 0.1745, 0.7014, 0.767], ["C", "2i", 0.2061, 0.4576, 0.7263], ["C", "2i", 0.2369, 0.8499, 0.809], ["C", "2i", 0.2373, 0.0325, 0.9785], ["C", "2i", 0.2477, 0.4789, 0.41], ["C", "2i", 0.2814, 0.5883, 0.7785], ["C", "2i", 0.3112, 0.333, 0.7363], ["C", "2i", 0.4291, 0.5275, 0.1436], ["C", "2i", 0.4677, 0.6033, 0.8434], ["C", "2i", 0.4865, 0.3461, 0.7996], ["H", "2i", 0.0782, 0.6222, 0.0673], ["H", "2i", 0.0892, 0.2367, 0.3009], ["H", "2i", 0.1158, 0.3718, 1.005], ["H", "2i", 0.1044, 0.2116, 0.6374], ["H", "2i", 0.1173, 0.8186, 0.9766], ["H", "2i", 0.1767, 0.8891, 0.5551], ["H", "2i", 0.1598, 0.1077, 0.9284], ["H", "2i", 0.2009, 0.9477, 0.4221], ["H", "2i", 0.2047, 0.0364, 0.0797], ["H", "2i", 0.2201, 0.6889, 0.4426], ["H", "2i", 0.2901, 0.1228, 0.696], ["H", "2i", 0.3261, 0.188, 0.3833], ["H", "2i", 0.3846, 0.0628, 0.9717], ["H", "2i", 0.4283, 0.6236, 0.5011], ["H", "2i", 0.4448, 0.0809, 0.3208], ["O", "2i", 0.0183, 0.3165, 0.9529], ["O", "2i", 0.1364, 0.8702, 0.4653], ["O", "2i", 0.2736, 0.5139, 0.0856], ["O", "2i", 0.3115, 0.9267, 0.7285], ["O", "2i", 0.3222, 0.0905, 0.3528], ["O", "2i", 0.3461, 0.379, 0.419], ["O", "2i", 0.4586, 0.2846, 0.115], ["N", "2i", 0.0407, 0.4367, 0.6656], ["N", "2i", 0.1909, 0.8913, 0.9246], ["N", "2i", 0.2325, 0.2146, 0.6832], ["N", "2i", 0.2992, 0.6071, 0.4563], ["Cl", "2i", 0.3877, 0.7977, 0.198]], "relaxed_in": "r²SCAN+rVV10", "starting_structure": "a measured one from the Crystallography Open Database"}, "ground_state": {"method": "r²SCAN+rVV10", "program": "our DFT code", "energy_above_hull_meV_per_atom": 197, "magnetic_order": "none"}, "notes_on_the_results": {"notes": ["The remaining notes are on the crystal's structure and ground state.", "In our tests on crystals of molecules, so narrow a gap in r²SCAN+rVV10 was typically 25 to 40% narrower than HSE06's, which may itself be too narrow."]}, "run_times": {"this_property": ["Our DFT code, r²SCAN+rVV10 single point with density of states (78 atoms, 36 k-points, 288-point k-mesh for the density of states): 6.0 min on 16 vCPUs (Intel Xeon)."]}}